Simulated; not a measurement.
{"formula": "Pd6Cu3Ag2", "space_group": "R-3m", "property": "orbital make-up of the electronic states", "method": {"name": "r²SCAN, with Löwdin's projections of the states", "program": "our DFT code", "known_error": "In our tests on 61 crystals, our DFT code and VASP agreed within 0.05 eV on a centre and 1 point on a share nine times in ten, but another choice of orbitals often changes a share by 10 to 60% of itself, and typically moves a centre by 0.1 eV, or by 0.3 for an early metal's d and 0.7 for a metal's p."}, "notes": ["Our DFT code projects the states on free atoms' orbitals, made orthogonal by Löwdin's method, and our own script averages over energy, so counts and shares are approximate.", "A shell's centre is the mean energy of the middle 80% of its filled states, over all its element's atoms, and its marks are the means around their 10% and 90% points. Its count includes its share of the bonds, so a formally empty shell has one too.", "Energies are from the Fermi level, and states are counted down to −12 eV. A shell may have gaps between its marks, so its centre is a mean and needn't be a level. Weight in a distant band can pull a mark far out, and the centre too.", "Densities of states are of both spins, and are converged to about 5%, except beside narrow peaks and in dips. Those at the Fermi level are averaged over about 0.1 eV, so beside a steep edge they take in its tail.", "The rest of the states lies in shells that aren't named, such as most elements' outer s, or in no orbital, as between the atoms. Most metals' empty p shells aren't projected on, so their neighbours' counts and shares take in part of that weight."], "values": {"filled_shells": {"Pd 4d": {"electrons_per_atom": 9.4, "centre_eV": -2.46, "lower_mark_eV": -4.6, "upper_mark_eV": -0.6}, "Cu 3d": {"electrons_per_atom": 9.8, "centre_eV": -2.12, "lower_mark_eV": -3.7, "upper_mark_eV": -0.9}, "Ag 4d": {"electrons_per_atom": 9.9, "centre_eV": -4.47, "lower_mark_eV": -5.9, "upper_mark_eV": -2.5}}, "states_at_the_fermi_level_per_eV_per_atom": 0.56, "mean_states_per_eV_per_atom_in_ranges_from_the_fermi_level": {"−1.5 to 0 eV": 1.68, "−0.3 to 0 eV": 0.81, "0 to 0.3 eV": 0.39, "0 to 1.5 eV": 0.3}, "shares_at_the_fermi_level_percent": {"Pd 4d": 77, "Cu 3d": 5, "Ag 4d": 2, "the rest": 16}, "states_at_the_fermi_level_per_eV_per_atom_of_its_element": {"Pd 4d": 0.78, "Cu 3d": 0.11, "Ag 4d": 0.053}}, "structure": {"cell": {"a": 2.757, "c": 72.532}, "sites": [["Pd", "6c", 0, 0, 0.0858], ["Pd", "6c", 0, 0, 0.1826], ["Pd", "6c", 0, 0, 0.362], ["Cu", "3a", 0, 0, 0], ["Cu", "6c", 0, 0, 0.276], ["Ag", "6c", 0, 0, 0.4518]], "relaxed_in": "r²SCAN", "starting_structure": "a calculated one from the Alexandria database"}, "ground_state": {"method": "r²SCAN", "program": "our DFT code", "energy_above_hull_meV_per_atom": 33, "magnetic_order": "none"}, "notes_on_the_results": {"notes": ["Within 1.5 eV of the Fermi level the density of states, per eV and atom and averaged over about 0.1 eV, is highest (2.27) at the lower end of that range. Within 1.5 eV of the Fermi level it is lowest (0.28) at +1.35 eV."]}, "run_times": {"this_property": ["Our DFT code, r²SCAN single point with density of states (11 atoms, 15×15×15 k-mesh, 27×27×27 k-mesh for the density of states): 2.2 min on 16 vCPUs (AMD EPYC)."]}}